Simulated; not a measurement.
{"formula": "MgFe2SnO6", "space_group": "R3", "property": "phonon spectrum", "method": {"name": "harmonic phonons by finite displacements in r²SCAN+U", "program": "The DFT code for the forces and phonopy 4.13 for the interpolation, with our own scripts for the force constants and sums", "known_error": "In our tests of r²SCAN on magnetic insulators, mostly with a U, the highest optical frequency at Γ, without any longitudinal shift, was typically 1% from the measured one and at worst 35% (17 crystals), and the entropy, which lacks the spins' part, up to 22% too low (4)."}, "notes": ["The force constants are from frozen waves at 4 distinct wavevectors, on a superlattice that is at least 10 Å across.", "The LO–TO splitting is from Born charges and ε∞ found by perturbation theory with PBEsol+U, on the crystal as relaxed in PBEsol+U, with a U of 3.5 eV on Fe, so the longitudinal modes and the highest frequency are less sure than the rest.", "The optical frequencies at Γ are without the shift of the longitudinal modes.", "The sums over the modes are given whether or not the crystal survives to each temperature, and leave out anharmonicity, thermal expansion and the spins' part.", "The forces are those of its calculated ferrimagnetic order at 0 K.", "An instability between the calculated wavevectors could be missed, as could a weak one to a uniform strain.", "The Debye temperature is that of a Debye spectrum with the same mean frequency, and can lie far from the usual one, which rests on the sound waves.", "The dispersion's lines are in the reciprocal axes of the conventional cell, and run from Γ up to the wave that doubles the primitive cell. A point with * is interpolated, which is least sure for the lowest branches, and can make a real mode imaginary. At ζ = 0 the longitudinal modes have their shift for that direction.", "Wavevectors q are in the reciprocal axes of the conventional cell.", "The values leave out spin–orbit coupling.", "The remaining notes are on the crystal's structure and ground state.", "In our tests on oxides, the gap in r²SCAN with a U missed measured ones by 0.5 eV on average, and was about as often too wide as too narrow.", "r²SCAN+U can choose the wrong magnetic order, or give one to a crystal that really has none."], "values": {"has_imaginary_modes": false, "highest_frequency_cm-1": 679, "optical_frequencies_at_gamma_cm-1": [176, 221, 221, 252, 258, 258, 280, 280, 293, 319, 319, 350, 350, 359, 402, 421, 421, 457, 457, 478, 516, 516, 532, 603, 620, 620, 654], "highest_longitudinal_frequency_at_gamma_cm-1": 666, "frequencies_at_zone_boundary_cm-1": {"q = (0, 0, 3/2)": [112, 112, 156, 164, 164, 197, 245, 273, 273, 297, 306, 306, 331, 331, 357, 357, 377, 412, 412, 416, 446, 446, 533, 551, 551, 593, 594, 594, 644, 679], "q = (1/2, 0, 1/2)": [113, 121, 142, 158, 178, 201, 249, 260, 271, 282, 291, 303, 318, 330, 335, 358, 385, 408, 414, 439, 450, 483, 494, 503, 538, 566, 620, 631, 656, 673], "q = (0, 1/2, 1)": [116, 134, 162, 172, 183, 197, 222, 233, 249, 279, 291, 308, 326, 335, 358, 370, 376, 403, 415, 449, 459, 478, 504, 529, 556, 565, 590, 623, 642, 671]}, "dispersion_cm-1": {"(ζ, 0, 0)": {"ζ = 0": [0, 0, 0, 176, 221, 222, 252, 258, 262, 280, 286, 293, 319, 326, 350, 359, 380, 402, 421, 429, 457, 478, 508, 516, 532, 600, 603, 620, 654, 662], "ζ = 3/4*": [99, 120, 144, 171, 192, 201, 234, 250, 264, 286, 306, 312, 316, 337, 341, 363, 381, 398, 415, 440, 460, 475, 513, 520, 544, 571, 606, 616, 646, 674], "ζ = 3/2": [116, 134, 162, 172, 183, 197, 222, 233, 249, 279, 291, 308, 326, 335, 358, 370, 376, 403, 415, 449, 459, 478, 504, 529, 556, 565, 590, 623, 642, 671]}, "(ζ, ζ, 0)": {"ζ = 0": [0, 0, 0, 176, 221, 222, 252, 258, 262, 280, 286, 293, 319, 326, 350, 359, 380, 402, 421, 429, 457, 478, 508, 516, 532, 600, 603, 620, 654, 662], "ζ = 1/3*": [114, 136, 147, 164, 174, 204, 216, 242, 269, 280, 296, 306, 327, 338, 345, 360, 391, 402, 414, 433, 460, 482, 498, 508, 543, 567, 611, 629, 648, 673], "ζ = 1/2": [116, 134, 162, 172, 183, 197, 222, 233, 249, 279, 291, 308, 326, 335, 358, 370, 376, 403, 415, 449, 459, 478, 504, 529, 556, 565, 590, 623, 642, 671]}, "(0, 0, ζ)": {"ζ = 0": [0, 0, 0, 176, 221, 221, 258, 258, 260, 280, 280, 319, 319, 350, 350, 358, 384, 404, 421, 421, 457, 457, 516, 516, 520, 594, 620, 620, 629, 666], "ζ = 3/4*": [71, 72, 124, 175, 190, 199, 248, 262, 268, 285, 301, 326, 327, 331, 348, 360, 378, 412, 415, 418, 452, 458, 526, 527, 532, 593, 610, 610, 636, 673], "ζ = 3/2": [112, 112, 156, 164, 164, 197, 245, 273, 273, 297, 306, 306, 331, 331, 357, 357, 377, 412, 412, 416, 446, 446, 533, 551, 551, 593, 594, 594, 644, 679]}}, "density_of_states": {"bin_width_cm-1": 40, "percent_of_modes": [0, 1, 4, 5, 7, 6, 8, 10, 10, 8, 7, 6, 7, 5, 4, 6, 7]}, "mean_frequency_cm-1": 372, "mean_frequency_by_element_cm-1": {"Mg": 318, "Fe": 252, "Sn": 209, "O": 449}, "debye_temperature_of_the_mean_frequency_K": 714, "widest_gap_cm-1": 9, "branch_groups": [{"branches": 25, "range_cm-1": [0, 556], "kinetic_energy_percent": {"O": 53, "Fe": 23, "Mg": 12, "Sn": 12}}, {"branches": 5, "range_cm-1": [565, 679], "kinetic_energy_percent": {"O": 93}}], "zero_point_energy_meV_per_atom": 69.2, "vibrational_free_energy_meV_per_atom": {"50 K": 69, "100 K": 68, "200 K": 62, "298 K": 48, "600 K": -29, "1000 K": -188}, "vibrational_entropy_J_per_K_mol_atoms": {"50 K": 0.6, "100 K": 3.0, "200 K": 10.0, "298 K": 16.7, "600 K": 31.6, "1000 K": 43.7}, "isochoric_heat_capacity_J_per_K_mol_atoms": {"50 K": 1.6, "100 K": 6.1, "200 K": 14.4, "298 K": 18.8, "600 K": 23.1, "1000 K": 24.3}, "isochoric_specific_heat_at_298_K_J_per_g_K": 0.537, "mean_on_site_force_constant_N_per_m": {"Mg": 157, "Fe": 250, "Sn": 422, "O": 208}, "rms_displacement_along_one_axis_at_298_K_Å": {"Mg": 0.071, "Fe": 0.063, "Sn": 0.057, "O": 0.07}, "rms_displacement_along_one_axis_at_0_K_Å": {"Mg": 0.049, "Fe": 0.038, "Sn": 0.03, "O": 0.052}, "rms_displacement_by_axis_at_298_K_Å": {"Mg": {"c": 0.074, "perpendicular to c": 0.069}, "Fe": {"c": 0.066, "perpendicular to c": 0.062}, "Sn": {"c": 0.059, "perpendicular to c": 0.056}, "O": {"c": 0.074, "perpendicular to c": 0.068}}}, "structure": {"cell": {"a": 5.162, "c": 13.922}, "sites": [["Mg", "3a", 0, 0, 0], ["Fe", "3a", 0, 0, 0.2113], ["Fe", "3a", 0, 0, 0.7095], ["Sn", "3a", 0, 0, 0.5016], ["O", "9b", 0.034, 0.3579, 0.7722], ["O", "9b", 0.0405, 0.6811, 0.2716]], "relaxed_in": "r²SCAN+U (U = 2.5 eV on Fe)", "starting_structure": "a calculated one from the Alexandria database"}, "ground_state": {"method": "r²SCAN+U", "program": "dft", "energy_above_hull_meV_per_atom": 36, "magnetic_order": "ferrimagnetic"}, "notes_on_the_results": {"notes": ["The zone's boundary is listed only where a wave doubles the cell. The softest mode there has 56% of its kinetic energy on Sn, 26% on Fe and 17% on O, and moves the atoms mostly perpendicular to c. Sn moves furthest.", "The remaining notes are on the crystal's structure and ground state.", "Its opposed Fe moments are equal, as in an antiferromagnet, and it counts as ferrimagnetic only because no symmetry relates their sites."]}, "run_times": {"this_property": ["r²SCAN+U single point (10 atoms, 200 k-points, spin-polarised): 23 s on 4 vCPUs (AMD EPYC).", "r²SCAN+U single point, 92 runs (spin-polarised): from 10 s (10 atoms, 200 k-points) to 37 s (20 atoms, 100 k-points) on 16 vCPUs (AMD EPYC), summing to 32 min.", "PBEsol+U single point, 2 runs (10 atoms, spin-polarised): 9 s (98 k-points) and 20 s (7×7×7 k-mesh) on 4 vCPUs (AMD EPYC).", "PBEsol+U relaxation (10 atoms, 98 k-points, spin-polarised, 5 steps): 15 s on 4 vCPUs (AMD EPYC).", "PBEsol+U single point with band energies, 2 runs (10 atoms, 7×7×7 k-mesh, spin-polarised): 21 s (bands at 21 k-points) and 32 s (bands at 92 k-points) on 4 vCPUs (AMD EPYC).", "PBEsol+U DFPT permittivity and Born charges with their ground state (10 atoms, 162 k-points, further k-points of its own for the field's response, spin-polarised): 16 s on 16 vCPUs (AMD EPYC).", "phonopy, phonon spectrum and thermal properties from given force constants (10 atoms): 8 s on 4 vCPUs (Intel Xeon).", "phonopy, phonon density of states from given force constants (10 atoms): 6 s on 4 vCPUs (Intel Xeon).", "phonopy, phonon dispersion from given force constants (10 atoms): 2 s on 4 vCPUs (Intel Xeon).", "Together these used 8.8 vCPU-hours."]}}